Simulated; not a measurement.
{"formula": "SrMg6In2", "space_group": "P4/mmm", "property": "optical response and colour of a metal", "method": {"name": "r²SCAN", "program": "dft", "known_error": "In our tests on 21 metals, its reflectance near 633 nm missed the measured one by 4 percentage points in the median, but by 19 to 28 in copper, TiN and AuAl₂, and in an earlier test by 38 in VN."}, "notes": ["The spectrum is that of independent particles, without local fields or spin–orbit coupling. The free electrons' damping isn't calculated, but taken as 0.1 eV. The transitions between bands are smeared by 0.1 eV, and their lifetimes, which would smooth peaks and dips, are left out.", "A reflectance is a flat surface's at normal incidence, and the colour is that of its mirror reflection in daylight. They and ε are means over polarisations. The film is free-standing and has that mean ε, and the sunlight is AM1.5G. The sphere is far smaller than the wavelength, and a value for a range is a mean over photon energy. The dip is the lowest clear local minimum from 390 to 750 nm, and its place is only rough.", "The lowest plasmon is taken as the first energy at which ε₁ rises through zero with an ε₂ under 2, or under 5 if that zero is sharp. The strongest peak of energy loss can lie far higher. Over 8 eV ε₁ often grazes zero, so the plasmon can be many eV wide, and another zero could have counted. Its energy hasn't been tested against measurement."], "values": {"unscreened_plasma_energy_of_free_electrons_eV": 5.5, "least_unscreened_plasma_energy_over_polarisations_eV": 5.33, "polarisation_of_plasmon_and_onset": "none, as they are those of the mean ε", "lowest_plasmon_eV": 10.81, "interband_onset_eV": null, "reflectance_percent": {"450 nm": 74, "550 nm": 75, "633 nm": 75, "650 nm": 75}, "permittivity_at_633_nm": {"ε1": -20, "ε2": 21}, "dip_in_reflectance": {"wavelength_nm": 490, "reflectance_percent": 71}, "interband_ε2": {"0.5 eV": 67, "0.75 eV": 48, "1 eV": 33, "1.25 eV": 41, "1.5 eV": 33, "2 eV": 19, "3 eV": 7.5, "5 eV": 1.8}, "plasmonic_quality_−ε1/ε2_at_633_nm": 0.94, "colour_CIELAB": {"L*": 89, "a*": 1, "b*": 1, "C*": 2}, "sunlight_absorbed_by_an_opaque_piece_percent": 26, "daylight_through_a_10_nm_film_percent": 23, "width_of_hyperbolic_range_eV": 0.0, "absorption_of_a_small_sphere_in_water_um2_per_um3": {"400 to 700 nm": 12, "700 to 1350 nm": 3.3}, "mean_interband_ε2_from_800_to_2500_nm": 44}, "structure": {"cell": {"a": 4.725, "c": 10.398}, "sites": [["Sr", "1a", 0, 0, 0], ["Mg", "1b", 0, 0, 0.5], ["Mg", "1d", 0.5, 0.5, 0.5], ["Mg", "4i", 0, 0.5, 0.2986], ["In", "2h", 0.5, 0.5, 0.1367]], "relaxed_in": "r²SCAN", "starting_structure": "a calculated one from the Alexandria database"}, "ground_state": {"method": "r²SCAN", "program": "dft", "energy_above_hull_meV_per_atom": 14, "magnetic_order": "none"}, "notes_on_the_results": {"notes": ["The free electrons' plasma energy is 5.50 eV (5.3 across c and 5.8 along c). With the transitions between bands, the lowest plasmon lies at 10.81 eV, where the mean ε₁ rises through zero and ε₂, with the free electrons' part, is 0.13.", "Up to 8 eV, the mean ε₂ of the transitions between bands has a local peak of 45 at 1.3 eV. It is already over 1 at 0.3 eV, the lowest energy that is looked at, so no onset is given. A clear window, in which it stays under 1 just above the plasmon, is looked for only where the plasmon lies under 5 eV.", "The absorption of a small sphere of it in water has no strong, clear peak between 0.5 and 5 eV, but rises to 325 μm² per μm³ by 5 eV. The sphere's plasmon needs ε₁ near −3.5 and a small ε₂.", "From 1.09 eV to 1.32 eV, ε₁ is negative for one polarisation and positive for another. But to count as hyperbolic it has to be larger in size than ε₂ in both, and no such range is 0.05 eV wide. Within that stretch it comes nearest at 1.20 eV, where ε is 8.4 + 35i across c and −46 + 49i along c."]}, "run_times": {"this_property": ["r²SCAN single point with independent-particle optics (9 atoms, 294 k-points, 147-point k-mesh for the optics, 120 bands, k·p interpolation between the k-points): 71 s on 4 vCPUs (AMD EPYC)."]}}